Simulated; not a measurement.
{"formula": "Ba3Sc2O7", "space_group": "I4/mmm", "property": "surface energy and work function", "of": {"face": "(1 0 3)", "terminations": ["O, with Ba at 0.30 Å beneath it as cut", "ScO, with O at 0.28 Å beneath it as cut"]}, "method": {"name": "r²SCAN on a slab", "program": "dft", "known_error": "In our r²SCAN tests on four faces of Fe and Ni, work functions were 0.25 to 1.0 eV too low, and Fe's mean surface energy matched measurement; other magnets' are untested."}, "notes": ["The slab was started in the crystal's magnetic order, and no other was tried at the face.", "The surface stress is rough: in our test on one face of a metal, it went from 0.8 to 1.9 N/m with the mesh and the thickness.", "The moments are sizes, for each element's outermost atoms, however deep those lie. Each is within a sphere whose radius is about 0.4 of its atom's shortest bond, so a change in that bond at the face changes the value by that alone.", "The cut breaks 24.9 Ba–O (2.65 to 2.96 Å) and 5.7 Sc–O (2.09 to 2.11 Å) bonds per nm², for the two new faces together.", "The slab's two sides differ, so its energy and stress are their means, and any pair of numbers is in the order of the terminations.", "The slab is bare and stoichiometric. A learned potential (PET-OMat) chose its cut and starting positions, from which r²SCAN relaxed it, with its middle held. A reconstruction may have been missed, and no other thickness was tried.", "The remaining notes are on the crystal's structure and ground state.", "r²SCAN can give a metal moments that are too large, or that the real one lacks, and can choose the wrong order."], "caution": "The crystal's structure or ground state is in some doubt; see the notes after the results.", "values": {"mean_surface_energy_J_per_m2": 0.97, "work_function_eV": [4.49, 4.66], "mean_tensile_surface_stress_averaged_over_directions_N_per_m": 0.0, "outer_atoms_move_out_from_slab_middle_A": [{"O": -0.52}, {"O": 0.23, "Sc": -0.14}], "moment_within_spheres_of_topmost_atoms_μB": [{"O": 0.73}, {"O": 0.04}], "their_moment_within_spheres_in_the_crystal_μB": [{"O": 0.28}, {"O": 0.27}]}, "structure": {"cell": {"a": 4.179, "c": 21.649}, "sites": [["Ba", "2a", 0, 0, 0], ["Ba", "4e", 0, 0, 0.1832], ["Sc", "4e", 0, 0, 0.4031], ["O", "2b", 0, 0, 0.5], ["O", "4e", 0, 0, 0.3058], ["O", "8g", 0, 0.5, 0.096]], "relaxed_in": "r²SCAN", "starting_structure": "a calculated one from the Alexandria database", "slab": {"atoms": 36, "thickness_A": 10.8, "surface_cell": {"a": 4.18, "b": 12.68, "gamma": 99.5}}}, "ground_state": {"method": "r²SCAN", "program": "dft", "energy_above_hull_meV_per_atom": 81, "magnetic_order": "ferromagnetic", "kind_of_order_is_decided_in_this_method": false}, "notes_on_the_results": {"notes": ["Another cut of this face gives 0.94 J/m², as the mean of its two sides.", "Another cut of this face gives 0.95 J/m².", "The remaining notes are on the crystal's structure and ground state.", "The magnetic order is undecided, since the lowest states are too close to rank with confidence.", "The crystal's carriers and moments are those of holes in its anions' p bands. A functional without exact exchange spreads such holes too far, and so can a hybrid on the same symmetric structure. A real crystal would probably trap them, on single anions or in bonds between two, and not be a magnetic metal."]}, "run_times": {"this_property": ["The learned potential PET-OMat, first guess at the structure, which DFT may not use (12 atoms): 9 s on 4 vCPUs (Intel Xeon).", "The learned potential PET-OMat, screening and relaxations of candidate slabs, 4 runs: from 81 s (at most 96 atoms, 1 face) to 5.1 min (at most 96 atoms, 13 faces) on 16 vCPUs (AMD EPYC), summing to 9.4 min.", "r²SCAN relaxation in a fixed cell, 6 runs (spin-polarised, cell with vacuum): from 15 s (12 atoms, 81 k-points, 4 steps) to 9.1 min (36 atoms, 27 k-points, 13 steps) on 16 vCPUs (AMD EPYC), summing to 25 min.", "r²SCAN single point, 11 runs (spin-polarised): from 16 s (12 atoms, 169 k-points, cell with vacuum) to 7.6 min (72 atoms, 35 k-points, cell with vacuum) on 16 vCPUs (AMD EPYC), summing to 33 min.", "Together these used 18 vCPU-hours.", "These runs were for 6 cuts of its faces together."]}}